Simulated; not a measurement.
{"formula": "Zr5Sb3S", "space_group": "P6_3/mcm", "property": "Bader charges", "method": {"name": "r²SCAN, with Bader's analysis of the density", "program": "our DFT code", "known_error": "In our tests on over 100 crystals, our DFT code's and VASP's mean charges of an element differed by 0.01 e in the median, and by about 0.3 e at most, in perchlorates, where our DFT code's match a calculation with all the electrons."}, "notes": ["Sites are numbered by element in the order of the structure's list, and are given only where an element's atoms differ by 0.05 e or more.", "A Bader charge is not an oxidation state: in a salt it's usually smaller, and in an alloy it also counts how the atoms share the space.", "Our own script averages the atoms' charges, and gives any maximum of the density on a bond between two like atoms of a non-metal or metalloid to those atoms.", "Electrons between the atoms, as in an electride, count as an atom's unless the density has a maximum there.", "The values leave out spin–orbit coupling."], "structure": {"cell": {"a": 8.463, "c": 6.089}, "sites": [["Zr", "4d", "1/3", "2/3", 0], ["Zr", "6g", 0.2507, 0, 0.25], ["Sb", "6g", 0.6022, 0, 0.25], ["S", "2b", 0, 0, 0]], "relaxed_in": "r²SCAN", "starting_structure": "a calculated one from the Materials Project"}, "values": {"mean_charges_e": {"Zr": 1.25, "Sb": -1.59, "S": -1.5}, "charges_of_unlike_sites_e": {"Zr1": 1.06, "Zr2": 1.38}, "mean_basin_volumes_Å3": {"Zr": 16.1, "Sb": 29.6, "S": 19.4}}, "ground_state": {"method": "r²SCAN", "program": "our DFT code", "energy_above_hull_meV_per_atom": 0, "magnetic_order": "none"}, "run_times": {"this_property": ["Our DFT code, r²SCAN single point with Bader charges (18 atoms, 288 k-points): 32 s on 4 vCPUs (AMD EPYC)."]}}